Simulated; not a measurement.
{"formula": "TiVBi", "space_group": "I4/mmm", "property": "plasma frequency and Fermi velocity", "method": {"name": "r²SCAN+rVV10", "program": "The DFT code and BoltzTraP2 26.3.1", "known_error": "In our tests on 28 metals, its plasma frequencies missed the measured ones by 13% in the median and were mostly too high, most of all in the magnets Fe and FeSn, at 1.7 and 2.6 times the measured."}, "notes": ["BoltzTraP2 interpolated the bands from 525 irreducible k-points. The sums over the Fermi surface are at 300 K, without spin–orbit coupling. The plasma frequency is Drude's, unscreened. All electrons are taken to have one mean free path λ, which isn't calculated. Correlations that make electrons heavier are left out.", "These are the figures of the magnetic order that is given, and can change much with that order.", "The remaining notes are on the crystal's structure and ground state.", "r²SCAN+rVV10 can give a metal moments that are too large, or that the real one lacks, and can choose the wrong order."], "values": {"plasma_frequency_eV": 2.99, "rms_fermi_velocity_1e5_m_per_s": 3.4, "resistivity_times_mean_free_path_1e-16_ohm_m2": 21.1, "lowest_plasma_frequency_eV": 0.85, "highest_plasma_frequency_eV": 3.61, "resistivity_times_mean_free_path_along_best_axis_1e-16_ohm_m2": 14.5, "resistivity_times_mean_free_path_along_worst_axis_1e-16_ohm_m2": 230}, "structure": {"cell": {"a": 3.369, "c": 22.9}, "sites": [["Ti", "4e", 0, 0, 0.1623], ["V", "4e", 0, 0, 0.2781], ["Bi", "4e", 0, 0, 0.4175]], "relaxed_in": "r²SCAN+rVV10", "starting_structure": "a calculated one from the Alexandria database"}, "ground_state": {"method": "r²SCAN+rVV10", "program": "dft", "energy_above_hull_meV_per_atom": 112, "magnetic_order": "antiferromagnetic"}, "notes_on_the_results": {"notes": ["The plasma frequency is 3.61 eV in the ab plane and 0.85 along c, with a root mean square of 2.99. On their own k-mesh, these sums have 0.64 states per eV and atom at the Fermi level.", "The resistivity times λ is 14.5 × 10⁻¹⁶ Ω m² in the ab plane and 230 along c, with a harmonic mean of 21.1."]}, "run_times": {"this_property": ["r²SCAN+rVV10 single point with band energies, 7 runs (12 atoms, 484 k-points, spin-polarised): from 15 s (bands at 49 k-points) to 2.5 min (bands at 525 k-points) on 16 vCPUs, summing to 6.0 min.", "BoltzTraP2, band interpolation and Boltzmann transport, 4 runs (12 atoms, 28 bands): from 11 s (49 irreducible k-points) to 19 s (525 irreducible k-points) on 4 vCPUs (AMD EPYC), summing to 60 s.", "Together these used 1.7 vCPU-hours."]}}